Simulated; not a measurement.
{"guest": "P", "face": "Nb(110)", "about": "P in place of Nb, from the face inwards. That bears on whether it gathers at the face of a growing film of Nb, or is buried in it.", "method": "Plane-wave PAW DFT in VASP 6.6.1, with its usual datasets at 450 eV. rev-vdW-DF2 made the structures, from the proposals of the learned potential PET-MAD. RPBE, BEEF-vdW and r²SCAN+rVV10 are single points on those, with all lengths scaled to each one's own lattice. The face is an ideal one, in a small cell with no other defect, and energies are electronic unless they say otherwise. The slab is Nb48, 11.6 Å thick with its lowest 16 atoms held, in a cell of 0.61 nm² by 25.1 Å. Its k-mesh is 3×3 for structures and 4×4 shifted for energies, which are extrapolated from a Gaussian smearing of 0.2 eV, and have a dipole correction. The slab's runs have no spin, and each state was tested for a magnet from one start in rev-vdW-DF2. Against rev-vdW-DF2's, lengths are +1.2% in RPBE, +0.8% in BEEF-vdW, +0.1% in r²SCAN+rVV10. The guest is counted from PH3 less 3/2 H2, in the gas, and the atom that it replaces from solid Nb.", "search": "One Nb atom was replaced in each of 3 of its planes. At each site, PET-MAD relaxed 32 starts up to 1.5 Å off the site, and DFT the lowest one or two that stayed within 2.4 Å of it and left the other atoms on theirs. Any structure in which whole planes of the film had slid was set aside, even if lower, since these values are for the unfaulted film. The guest may be lower between the atoms, on top of the face, or where a neighbour has filled the site, none of which is sought here, and nor is any barrier.", "known_errors": ["Our check against measurements, mostly quoted ones, had only lone atoms in pure metals, with no halogen and only two on a lattice site. It added the interstitials' zero-point energies. For the deepest H's energy against the enthalpy of solution in the bulk, in 14 cases (H), rev-vdW-DF2 was off by a mean 0.11 eV (24% of their mean size), and by 21% in the changes between them, which met our mark. The first figure is 42% in RPBE, 52% in BEEF-vdW and 23% in r²SCAN+rVV10. For the face's state against the deepest, beside the enthalpy of segregation, in 15 cases (C, S, Si and H), rev-vdW-DF2 was off by a mean 0.29 eV (23% of their mean size), and by 56% in the changes between them, which missed our mark. The first figure is 25% in RPBE, 25% in BEEF-vdW and 30% in r²SCAN+rVV10. Those on a lattice site were off by 0.70 eV (50%) and 0.75 eV (79%), against measurements that we had marked beforehand as weak.", "In random samples, the differences between a case's states and tops moved by a mean 0.01 eV (1% of their mean size) and at most 0.10 eV, in 174 cases, with two more k-points each way in rev-vdW-DF2. Lone atoms' formation energies then moved by a mean 0.01 eV (1% of their mean size) and at most 0.14 eV, in 171 cases. The Bader charges' grid wasn't tested.", "Our DFT code, a second code with its own datasets, differed on the energies between states and tops by a mean 0.02 eV (1% of their mean size) and at most 0.14 eV, in 122 cases, and in r²SCAN+rVV10 by a mean 0.02 eV (1% of their mean size) and at most 0.15 eV, in 122 cases. It didn't repeat the formation energies.", "On lattice sites, a larger slab moved those differences in rev-vdW-DF2 by a mean 0.11 eV (13% of their mean size) and at most 0.53 eV, in 18 cases, and the formation energies by a mean 0.09 eV (5% of their mean size) and at most 0.59 eV, in 20 cases.", "Between the atoms, a larger slab moved those differences in rev-vdW-DF2 by a mean 0.08 eV (4% of their mean size) and at most 0.37 eV, in 9 cases, and the formation energies by a mean 0.05 eV (4% of their mean size) and at most 0.20 eV, in 9 cases.", "With three times the starts, on the same potential, 1 of 119 states and 1 of 15 tops were new or over 0.05 eV lower."], "sites": [{"site_under_the_outermost_atoms_Å": 0.0, "the_guest_lies": "in the site", "formation_energy_eV": {"rev-vdW-DF2": -2.16, "RPBE": -1.64, "BEEF-vdW": -1.98, "r²SCAN+rVV10": -2.25, "range": "0.61 eV, 30% of their mean size", "signs": "agree"}, "energy_over_that_at_4.6_Å_eV": {"rev-vdW-DF2": -0.63, "RPBE": -0.74, "BEEF-vdW": -0.74, "r²SCAN+rVV10": -0.71, "range": "0.11 eV, 16% of their mean size", "signs": "agree"}, "in_rev-vdW-DF2": {"move_off_the_site_Å": 0.25, "height_over_the_clean_face's_outermost_atoms_Å": -0.25, "nearest_neighbours_Å": {"Nb": [2.62, 2.62, 2.91, 2.91, 2.91, 2.91, 3.03, 3.03]}, "bader_charge_e": -1.2, "largest_move_of_a_film_atom_Å": 0.07, "it_and_its_neighbours_Å": "P 0.00 0.00 -0.25; Nb -1.36 0.96 -2.27; Nb 1.36 -0.96 -2.27; Nb -2.73 -0.98 -0.04; Nb 0.01 2.90 -0.03; Nb -0.01 -2.90 -0.04; Nb 2.73 0.98 -0.04; Nb -1.33 -1.89 -2.21; Nb 1.34 1.89 -2.21"}}, {"site_under_the_outermost_atoms_Å": 2.2, "the_guest_lies": "in the site", "formation_energy_eV": {"rev-vdW-DF2": -1.04, "RPBE": -0.47, "BEEF-vdW": -0.78, "r²SCAN+rVV10": -1.05, "range": "0.58 eV, 69% of their mean size", "signs": "agree"}, "energy_over_that_at_4.6_Å_eV": {"rev-vdW-DF2": 0.49, "RPBE": 0.44, "BEEF-vdW": 0.45, "r²SCAN+rVV10": 0.49, "range": "0.05 eV, 11% of their mean size", "signs": "agree"}, "in_rev-vdW-DF2": {"move_off_the_site_Å": 0.3, "height_over_the_clean_face's_outermost_atoms_Å": -2.55, "nearest_neighbours_Å": {"Nb": [2.65, 2.66, 2.78, 2.78, 2.85, 2.85, 2.85, 2.85, 3.01, 3.01]}, "bader_charge_e": -1.22, "largest_move_of_a_film_atom_Å": 0.25, "it_and_its_neighbours_Å": "P 0.00 0.00 -2.55; Nb -1.36 0.96 -4.61; Nb 1.36 -0.96 -4.61; Nb 1.25 -0.88 -0.23; Nb -1.25 0.88 -0.22; Nb -2.67 -0.95 -2.22; Nb 0.01 2.83 -2.22; Nb -0.01 -2.83 -2.22; Nb 2.67 0.95 -2.22; Nb -1.31 -1.85 -4.53; Nb 1.31 1.85 -4.53"}}, {"site_under_the_outermost_atoms_Å": 4.6, "the_guest_lies": "in the site", "formation_energy_eV": {"rev-vdW-DF2": -1.53, "RPBE": -0.9, "BEEF-vdW": -1.24, "r²SCAN+rVV10": -1.54, "range": "0.64 eV, 49% of their mean size", "signs": "agree"}, "in_rev-vdW-DF2": {"move_off_the_site_Å": 0.02, "height_over_the_clean_face's_outermost_atoms_Å": -4.6, "nearest_neighbours_Å": {"Nb": [2.8, 2.8, 2.81, 2.81, 2.81, 2.81, 2.82, 2.82, 3.23, 3.24, 3.24, 3.24, 3.27, 3.27]}, "bader_charge_e": -1.23, "largest_move_of_a_film_atom_Å": 0.1, "it_and_its_neighbours_Å": "P 0.00 0.00 -4.60; Nb 1.33 -0.94 -2.32; Nb -1.33 0.94 -2.32; Nb 1.32 -0.93 -6.90; Nb -1.32 0.93 -6.90; Nb 2.66 0.93 -4.62; Nb -0.02 2.81 -4.62; Nb 0.01 -2.81 -4.62; Nb -2.66 -0.93 -4.62; Nb 1.33 1.88 -2.33; Nb -1.33 -1.88 -2.33; Nb 2.64 -1.87 -4.62; Nb -2.65 1.87 -4.62; Nb 1.34 1.89 -6.90; Nb -1.34 -1.89 -6.90"}}], "run_times": ["rev-vdW-DF2 single points on a crystal at several volumes in VASP (1 atoms): 382 s on 16 vCPUs (AMD EPYC).", "RPBE single points on a crystal at several volumes in VASP (1 atoms): 25 s on 16 vCPUs (Intel Xeon).", "BEEF-vdW single points on a crystal at several volumes in VASP (1 atoms): 380 s on 16 vCPUs (AMD EPYC).", "r²SCAN+rVV10 single points on a crystal at several volumes in VASP (1 atoms): 96 s on 16 vCPUs (AMD EPYC).", "a search with the learned potential PET-MAD, 4 runs (48 atoms): 38 to 98 s each on 16 vCPUs (AMD EPYC).", "rev-vdW-DF2 relaxation of a slab in VASP, with the learned potential PET-MAD choosing the steps, 6 runs (48 atoms): 947 to 4,390 s each on 16 vCPUs (AMD EPYC, Intel Xeon).", "rev-vdW-DF2 single point on a slab in VASP, with Bader's charges by critic2, 4 runs (48 atoms): 576 to 1,199 s each on 16 vCPUs (AMD EPYC).", "RPBE, BEEF-vdW and r²SCAN+rVV10 single points on a slab in VASP, 4 runs (48 atoms): 3,401 to 5,683 s each on 16 vCPUs (AMD EPYC).", "rev-vdW-DF2 test for spin in VASP, 4 runs (48 atoms): 1,581 to 2,039 s each on 16 vCPUs (AMD EPYC).", "rev-vdW-DF2 relaxation of a molecule, and its single points in four functionals, in VASP, 2 runs (2 to 4 atoms): 132 to 197 s each on 16 vCPUs (AMD EPYC)."]}